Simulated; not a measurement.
{"formula": "Cs2KAm2Si4O14", "space_group": "Cmmm", "property": "magnetic ground state among collinear orders", "method": {"name": "r²SCAN", "program": "dft", "known_error": "On compounds of Ce, Yb and the actinides in our tests, it told rightly whether a magnet has a net moment or is an antiferromagnet in 29 of 41, and gave moments to 30 of 43 that have no magnetic order."}, "notes": ["The moments are spins alone, and a site's is that within a sphere whose radius is about 0.4 of its atom's shortest bond.", "A label such as O2 counts that element's sites, in the structure's order.", "The values with spin–orbit coupling rest on a further run, with no atom moved and the spins started along c. All the others leave it out.", "The polarisation is averaged over about 0.1 eV.", "Nearly all the compounds of Am from which the hull is built are copies of like elements' compounds, so a missing competing phase is likelier than usual.", "A partly filled 5f shell has several states in r²SCAN, and a calculation can end in one that is up to 0.1 eV per atom above the lowest, with another gap and another ranking of the magnetic orders. In our tests against measurement, r²SCAN bound trivalent americium too weakly, by about 0.8 eV for each Am atom, and tetravalent by 0.4. So it can make americium divalent where it really isn't.", "The moments on americium are the spins alone, without the orbital moment, which opposes the spin and is usually as large or larger. The real moments on americium, and their order, may be quite different, or they may vanish.", "r²SCAN can give a metal moments that are too large, or that the real one lacks, and can choose the wrong order."], "caution": "Some of these results are doubtful; see the notes after them.", "values": {"magnetic_order": "ferromagnetic", "kind_of_order_is_decided_in_this_method": false, "net_moment_μB_per_formula_unit": 9.0, "magnetisation_T": 0.28, "site_moments_μB": {"Am": 4.23, "O2": -0.23}, "spin_polarisation_at_fermi_level_percent": 100, "whole_band_gap_of_the_insulating_spin_eV": 3.53, "with_spin_orbit": {"sizes_of_spin_moments_μB": {"Am": 4.01, "O": {"from": 0.0, "to": 0.19}}, "net_spin_moment_μB_per_formula_unit": 8.66}, "without_it_on_the_same_k_points": {"sizes_of_spin_moments_μB": {"Am": 4.25, "O": {"from": 0.0, "to": 0.24}}, "net_spin_moment_μB_per_formula_unit": 9.0}, "list_of_orders": [{"order": "spins opposed in none of the Am–Am pairs at 4.21 Å, all at 5.83 Å and none at 7.54 Å", "energy_meV_per_magnetic_atom": -0.5}, {"order": "parallel spins", "energy_meV_per_magnetic_atom": 0}, {"order": "spins opposed in none of the Am–Am pairs at 4.21 Å, none at 5.83 Å and all at 7.54 Å", "energy_meV_per_magnetic_atom": 0.1}, {"order": "spins opposed in none of the Am–Am pairs at 4.21 Å, all at 5.83 Å and all at 7.54 Å", "energy_meV_per_magnetic_atom": 9.5}, {"order": "spins opposed in all of the Am–Am pairs at 4.21 Å, none at 5.83 Å and all at 7.54 Å", "energy_meV_per_magnetic_atom": 115}]}, "structure": {"cell": {"a": 8.411, "b": 11.658, "c": 7.544}, "sites": [["Cs", "4i", 0, 0.2804, 0], ["K", "2c", 0.5, 0, 0.5], ["Am", "4f", 0.25, 0.25, 0.5], ["Si", "8o", 0.1926, 0, 0.2084], ["O", "4g", 0.2491, 0, 0], ["O", "4j", 0, 0.2474, 0.5], ["O", "4k", 0, 0, 0.2103], ["O", "16r", 0.2356, 0.3849, 0.2948]], "relaxed_in": "r²SCAN", "starting_structure": "a guess, made by putting other elements into another crystal's structure, with its cell estimated from like compounds, by learned potentials and a fit to DFT's volumes"}, "ground_state": {"method": "r²SCAN", "program": "dft", "energy_above_hull_meV_per_atom": 2}, "notes_on_the_results": {"notes": ["By their coarse meshes of k-points, the list's energies can be several meV off.", "The magnetic order is undecided, since the lowest states are too close to rank with confidence. One of them has opposed spins and no net moment, and the values are for another. The pairs that O bridges at over 140° are Am–O–Am at 4.21 Å (178°).", "This is the lowest state found from nine collinear starts. The list's distances and energies, per Am, are from rougher runs with fewer k-points, on the structure relaxed from parallel spins. With the full k-points, and relaxed only where that promised a gain, the best other state lies 0.3 meV per Am higher. The list leaves out further states, from +36 up.", "It is a half-metal, with its gap in the minority spin. r²SCAN puts the filled 5f levels of americium too high and the empty ones too low, which can close a gap, and then makes its magnetic order and spin polarisation unreliable. Such salts are usually insulators, so the real crystal may well have a gap.", "Spin–orbit coupling takes the ground state's density of states at the Fermi level from 0.03 to 0.00 per eV per atom."]}}